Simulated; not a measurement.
{"formula": "BiNb3Te3", "space_group": "P6_3/m", "property": "band gap", "method": {"name": "HSE06, without phonons or spin–orbit coupling, but for the values that name the coupling", "program": "dft", "known_error": "In our tests HSE06 closed several narrow gaps, of up to 0.3 eV, and an optical one of 0.75 eV. A zero can also be false where the real crystal has a lower symmetry."}, "notes": ["The calculation keeps the crystal's symmetry, so it could miss a gap that needs orbitals or charges to order, or atoms to pair."], "structure": {"cell": {"a": 10.669, "c": 3.743}, "sites": [["Bi", "2c", "1/3", "2/3", 0.25], ["Nb", "6h", 0.4876, 0.1035, 0.25], ["Te", "6h", 0.3369, 0.2733, 0.25]], "relaxed_in": "r²SCAN+rVV10", "starting_structure": "a guess, made by putting other elements into another crystal's structure, and relaxing or resizing it with learned potentials"}, "values": {"band_gap_eV": 0.0, "band_gap_with_spin_orbit_eV": 0.0}, "ground_state": {"method": "r²SCAN+rVV10", "program": "dft", "energy_above_hull_meV_per_atom": 54, "band_gap_eV": 0.0, "band_gap_with_spin_orbit_eV": 0.0, "magnetic_order": "none"}, "notes_on_the_results": {"notes": ["When HSE06 is made self-consistent with spin–orbit coupling, there is still no gap."]}, "run_times": {"this_property": ["HSE06 single point with band energies (14 atoms, 63 k-points, bands at 2 k-points): 71 s on 16 vCPUs (Intel Xeon).", "HSE06 single point (14 atoms, 63 k-points): 52 s on 16 vCPUs (Intel Xeon).", "r²SCAN+SOC single point with band energies (14 atoms, 81 k-points, with a search for the band edges over many further k-points): 2.2 min on 16 vCPUs (Intel Xeon).", "HSE06+SOC single point with band energies (14 atoms, 63 k-points, bands at 3 k-points): 22 min on 16 vCPUs (Intel Xeon).", "r²SCAN single point (14 atoms, 54 k-points): 10 s on 4 vCPUs (Intel Xeon).", "r²SCAN single point (14 atoms, 325 k-points): 10 s on 16 vCPUs (Intel Xeon).", "r²SCAN single point with band energies (14 atoms, 176 k-points, bands at 80 k-points): 27 s on 16 vCPUs (Intel Xeon).", "Together these used 7.1 vCPU-hours."]}}